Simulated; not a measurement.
{"formula": "CaPtSn", "space_group": "Pnma", "property": "vacancy", "of": {"defect": "Pt vacancy", "charge": 0}, "method": {"name": "r²SCAN supercell, relaxed in a fixed cell", "program": "dft", "known_error": "In 25 pure metals the vacancy's energy was 0.3 eV from the measured one on average and up to 1.1 eV off; no alloy or metallic compound was checked, and of magnetic compounds only two oxides, whose O vacancies were 0.3 and 0.9 eV too high."}, "notes": ["It is in a supercell of 48 atoms that repeats every 10.8 Å.", "In the compound the chemical potential of Pt is at most its element's, and wherever it is lower, the vacancy costs less by as much.", "The values leave out spin–orbit coupling."], "structure": {"cell": {"a": 7.352, "b": 4.607, "c": 7.93}, "sites": [["Ca", "4c", 0.0186, 0.25, 0.187], ["Pt", "4c", 0.2909, 0.25, 0.8961], ["Sn", "4c", 0.1681, 0.25, 0.5755]], "relaxed_in": "r²SCAN", "starting_structure": "a calculated one from the Materials Project"}, "values": {"formation_energy_with_its_atom_put_in_its_element_eV": 2.25, "the_same_with_no_atom_moved_eV": 2.3, "element_as": "fcc Pt (space group Fm-3m)", "change_of_net_moment_muB": 0.0}, "ground_state": {"method": "r²SCAN", "program": "dft", "energy_above_hull_meV_per_atom": 0, "magnetic_order": "none"}, "notes_on_the_results": {"notes": ["Relaxing moves the nearest atoms: 4 Sn by under 0.01 Å on average; 3 Ca by 0.01 Å outwards on average.", "A learned potential (PET-OMat) gave DFT its first guess, and found no other low minimum by pushing the atoms around this vacancy."]}, "run_times": {"this_property": ["The learned potential PET-OMat, relaxations of a supercell with a vacancy (47 atoms, 1 defect position): 31 s on 16 vCPUs (AMD EPYC).", "r²SCAN relaxation in a fixed cell, 2 runs (16 k-points, 4 steps): 64 s (48 atoms) and 81 s (47 atoms) on 16 vCPUs (Intel Xeon).", "r²SCAN single point, 4 runs (47 atoms): from 41 s (16 k-points) to 4.1 min (128 k-points) on 16 vCPUs (Intel Xeon), summing to 7.8 min.", "r²SCAN single point, 2 runs (12 atoms): 15 s (64 k-points) and 65 s (512 k-points) on 4 vCPUs (Intel Xeon).", "Together these used 2.9 vCPU-hours.", "Its runs, timed or not, include those on the perfect crystal, but not any shared ones behind its element's energy."]}}